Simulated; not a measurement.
{"material": "amorphous LaTaO₄ on Si", "family": "amorphous insulators on silicon, germanium and other cubic channels", "design": {"channel": "Si", "host": "La", "guest": "Ta", "share": 0.5, "nitrogen": 0}, "what": "one periodic stack of amorphous LaTaO₄ and Si(001), with two interfaces", "formula": "La17Ta17O84Si88", "method": "A stack is periodic, with two abrupt interfaces on Si(001), and has no native oxide, interlayer, hydrogen or fixed charge. The insulator has just enough extra anions to take the electrons of the faces' cut bonds. The insulator was melted and quenched between the faces by the learned potential PET-MAD, with every mass set to 25 u, under restraints that keep the channel whole, its back bonds free of anions, the anions apart and the film unpolarised. Then r²SCAN relaxed it for up to about eight steps at one k-point, with the channel's inner planes held, and lined up the two sides by the potentials at their atoms. The insulator's edges are medians over 6 cells of the glass alone, which PET-MAD quenched and r²SCAN relaxed. They are from PBE0 with 1/ε∞ of exact exchange, in one snapshot of PET-MAD's zero-point and 300 K vibrations. The channel's edges are HSE06's at r²SCAN's lattice, with the valence edge raised as spin–orbit coupling raises r²SCAN's. The code is our DFT code, but for the channel's lattice and spin–orbit shift and the glass's ε∞, which are VASP's.", "check_against_measurements": {"summary": "This method failed its check, against internal photoemission from one group on 12 channels and photoemission from seven groups on silicon. Between channels, a change in the insulator's conduction edge over the channel's valence edge was 0.68 eV off (root mean square), where 0.5 was allowed and predicting no change gives 0.70. A change of insulator was 0.69 eV off for electrons, against 0.64, and 0.87 for holes, against 0.92. Without silica, both were about twice as far off as predicting no change. Against internal photoemission, the conduction edges of insulators other than silica lay 0.5 eV too low on silicon, on average, and 0.5 eV too high on germanium. Barriers for holes were 0.7 eV too high on average, and Al₂O₃'s and HfO₂'s on silicon 0.9 to 2.3 eV too high. Nine of the alloy channels weren't compared, SiGe among them. The channel's gap, which the barrier for electrons subtracts, is unchecked, as are the density, the permittivity and the bonds.", "properties": {}}, "caveats": ["The potential feels no long-range field, and it sets where the ions near the interface end up, and so the interface's dipole. Melting eight pairs again in r²SCAN moved their mean barriers by up to 0.7 eV, and the standard errors leave that out.", "A stack has a gap if r²SCAN gives it over 0.3 eV at its one k-point. The others are averaged in, and the mean is unsound if they are the majority.", "By our own rule, a cell is partly crystallised if its cations' strongest Bragg peak is over half a perfect crystal's. Glassy ones have 0.15 to 0.4 of it, and some lie between.", "The hybrid's gaps of these glasses can miss those of real films by about 2 eV either way. Silica's is 9.9 eV against a measured 8.9 (Afanas'ev and Stesmans, 2000)."], "against_photoemission": "This very pair wasn't compared. In the check's AlLaO₃ on Si, the insulator's conduction edge over the channel's valence edge is within 0.1 eV of one group's measured value, and the barrier for holes is 0.36 eV above what follows from that group's gap of the insulator. In the check's LaLuO₃ on Si, the insulator's conduction edge over the channel's valence edge is 0.12 eV below one group's measured value, and the barrier for holes is 0.21 eV above what follows from that group's gap of the insulator. In the check's LaScO₃ on Si, the insulator's conduction edge over the channel's valence edge is 0.18 eV below one group's measured value, and the barrier for holes is within 0.1 eV of what follows from that group's gap of the insulator. In the check's Ta₂O₅ on Si, the barrier for holes is 0.53 eV above one group's measured value. This design may miss by another amount.", "this_stack": {"electron_barrier_ev": 1.275, "hole_barrier_ev": 3.405, "r2scan_gap_at_one_k_point_ev": 1.269}, "mean_of_all_stacks": {"electron_barrier_ev": 1.59, "hole_barrier_ev": 3.091, "percent_with_a_gap": 90.0}, "partly_crystallised": false, "strongest_bragg_peak_of_the_cations": 0.326, "mean_atom_of_the_channel_faces": {"bonds_to_insulator_anions": 2.0, "bonds_to_insulator_cations": 0.0, "bonds_along_the_face": 0.0, "share_with_under_four_bonds": 0.0}, "largest_force_left_ev_angstrom": 0.104, "quench_ps": 14.1, "structure_from_learned_potential": {"lattice_angstrom": [[10.88, 0.0, 0.0], [0.0, 10.88, 0.0], [0.0, 0.0, 32.864]], "sites_fractional": [["Si", 0.0267, 0.0226, 0.4116], ["Si", 0.2363, 0.2257, 0.4198], ["Si", 0.9741, 0.4784, 0.4166], ["Si", 0.2685, 0.7722, 0.4143], ["Si", 0.4784, 0.9714, 0.4056], ["Si", 0.7695, 0.2705, 0.4093], ["Si", 0.5201, 0.5089, 0.414], ["Si", 0.7187, 0.7187, 0.4087], ["Si", 0.1272, 0.3733, 0.3778], ["Si", 0.3718, 0.1277, 0.3728], ["Si", 0.1273, 0.8743, 0.3719], ["Si", 0.3721, 0.6201, 0.3752], ["Si", 0.6245, 0.3751, 0.3702], ["Si", 0.8779, 0.1234, 0.3717], ["Si", 0.6227, 0.8657, 0.3678], ["Si", 0.8754, 0.6192, 0.3725], ["Si", 0.004, 0.2527, 0.332], ["Si", 0.2496, 0.0013, 0.3305], ["Si", 0.9984, 0.7495, 0.3319], ["Si", 0.2476, 0.4968, 0.3334], ["Si", 0.4983, 0.2489, 0.331], ["Si", 0.7508, 0.9987, 0.3309], ["Si", 0.4925, 0.7417, 0.3298], ["Si", 0.7504, 0.5, 0.3298], ["Si", 0.125, 0.125, 0.2897], ["Si", 0.375, 0.375, 0.2897], ["Si", 0.125, 0.625, 0.2897], ["Si", 0.375, 0.875, 0.2897], ["Si", 0.625, 0.125, 0.2897], ["Si", 0.875, 0.375, 0.2897], ["Si", 0.625, 0.625, 0.2897], ["Si", 0.875, 0.875, 0.2897], ["Si", 0.0, 0.0, 0.2483], ["Si", 0.25, 0.25, 0.2483], ["Si", 0.0, 0.5, 0.2483], ["Si", 0.25, 0.75, 0.2483], ["Si", 0.5, 0.0, 0.2483], ["Si", 0.75, 0.25, 0.2483], ["Si", 0.5, 0.5, 0.2483], ["Si", 0.75, 0.75, 0.2483], ["Si", 0.125, 0.375, 0.2069], ["Si", 0.375, 0.125, 0.2069], ["Si", 0.125, 0.875, 0.2069], ["Si", 0.375, 0.625, 0.2069], ["Si", 0.625, 0.375, 0.2069], ["Si", 0.875, 0.125, 0.2069], ["Si", 0.625, 0.875, 0.2069], ["Si", 0.875, 0.625, 0.2069], ["Si", 0.0, 0.25, 0.1655], ["Si", 0.25, 0.0, 0.1655], ["Si", 0.0, 0.75, 0.1655], ["Si", 0.25, 0.5, 0.1655], ["Si", 0.5, 0.25, 0.1655], ["Si", 0.75, 0.0, 0.1655], ["Si", 0.5, 0.75, 0.1655], ["Si", 0.75, 0.5, 0.1655], ["Si", 0.125, 0.125, 0.1241], ["Si", 0.375, 0.375, 0.1241], ["Si", 0.125, 0.625, 0.1241], ["Si", 0.375, 0.875, 0.1241], ["Si", 0.625, 0.125, 0.1241], ["Si", 0.875, 0.375, 0.1241], ["Si", 0.625, 0.625, 0.1241], ["Si", 0.875, 0.875, 0.1241], ["Si", 0.9997, 0.0006, 0.0815], ["Si", 0.252, 0.2471, 0.0828], ["Si", 0.0005, 0.5007, 0.0815], ["Si", 0.2509, 0.7514, 0.0805], ["Si", 0.5013, 0.9978, 0.0813], ["Si", 0.7514, 0.2491, 0.0807], ["Si", 0.5033, 0.5003, 0.0829], ["Si", 0.7549, 0.7456, 0.083], ["Si", 0.131, 0.3763, 0.0422], ["Si", 0.3745, 0.1222, 0.0387], ["Si", 0.1223, 0.8758, 0.038], ["Si", 0.3846, 0.6274, 0.0409], ["Si", 0.6296, 0.3798, 0.0396], ["Si", 0.8772, 0.1257, 0.0381], ["Si", 0.6296, 0.8671, 0.0421], ["Si", 0.8814, 0.6287, 0.0384], ["Si", 0.0236, 0.2417, 0.9993], ["Si", 0.2187, 0.0247, 0.997], ["Si", 0.9838, 0.7713, 0.9935], ["Si", 0.276, 0.4838, 0.0024], ["Si", 0.479, 0.2766, 0.0006], ["Si", 0.7698, 0.9719, 0.0005], ["Si", 0.5273, 0.7292, 0.997], ["Si", 0.7386, 0.524, 0.9968], ["O", 0.7125, 0.2179, 0.4536], ["Ta", 0.3293, 0.5386, 0.7201], ["O", 0.1399, 0.5209, 0.7441], ["O", 0.007, 0.5367, 0.459], ["O", 0.2007, 0.5726, 0.6747], ["O", 0.445, 0.0704, 0.8087], ["O", 0.5058, 0.1869, 0.5153], ["La", 0.0625, 0.1357, 0.7767], ["O", 0.6289, 0.6223, 0.9815], ["Ta", 0.6247, 0.1119, 0.4864], ["O", 0.1861, 0.1017, 0.6296], ["O", 0.8702, 0.8696, 0.9834], ["La", 0.5983, 0.3926, 0.9134], ["O", 0.03, 0.9808, 0.6775], ["O", 0.2192, 0.5479, 0.9635], ["O", 0.7023, 0.0165, 0.9591], ["O", 0.955, 0.9375, 0.7772], ["La", 0.8615, 0.6722, 0.9023], ["O", 0.3619, 0.3262, 0.5622], ["Ta", 0.8787, 0.8779, 0.6662], ["O", 0.4241, 0.867, 0.6098], ["O", 0.7064, 0.8518, 0.7896], ["O", 0.2275, 0.0076, 0.7465], ["La", 0.6711, 0.4521, 0.6792], ["O", 0.7989, 0.0569, 0.6636], ["Ta", 0.3905, 0.3678, 0.5015], ["O", 0.2805, 0.4868, 0.5041], ["O", 0.7827, 0.2544, 0.9044], ["O", 0.6388, 0.5233, 0.6106], ["O", 0.8914, 0.654, 0.8179], ["O", 0.5711, 0.3123, 0.8497], ["La", 0.8104, 0.0456, 0.8967], ["O", 0.6096, 0.223, 0.7764], ["O", 0.9615, 0.9703, 0.4544], ["O", 0.278, 0.144, 0.8944], ["O", 0.5362, 0.9675, 0.7209], ["O", 0.6062, 0.6004, 0.8131], ["O", 0.1501, 0.7188, 0.569], ["O", 0.0227, 0.7229, 0.9491], ["O", 0.1256, 0.1379, 0.9863], ["O", 0.7912, 0.8314, 0.6208], ["Ta", 0.0347, 0.5919, 0.6974], ["La", 0.4876, 0.0118, 0.9431], ["O", 0.1488, 0.1942, 0.7079], ["O", 0.413, 0.5857, 0.5917], ["O", 0.9364, 0.4652, 0.6809], ["Ta", 0.1988, 0.0376, 0.6858], ["O", 0.0178, 0.0093, 0.9154], ["La", 0.3721, 0.1404, 0.6017], ["O", 0.369, 0.3922, 0.7437], ["O", 0.4644, 0.5729, 0.891], ["O", 0.9616, 0.417, 0.7991], ["O", 0.7917, 0.4789, 0.952], ["O", 0.4769, 0.8044, 0.9587], ["La", 0.1199, 0.639, 0.5085], ["Ta", 0.0335, 0.5678, 0.7908], ["O", 0.2596, 0.4126, 0.8748], ["O", 0.2273, 0.2505, 0.806], ["Ta", 0.6674, 0.1695, 0.6472], ["La", 0.2598, 0.855, 0.8053], ["O", 0.3689, 0.6755, 0.7513], ["La", 0.5994, 0.7412, 0.6051], ["O", 0.0259, 0.2723, 0.8726], ["O", 0.1284, 0.1216, 0.4279], ["O", 0.3798, 0.3826, 0.9863], ["O", 0.6213, 0.6168, 0.426], ["O", 0.4394, 0.7973, 0.8328], ["O", 0.9651, 0.6658, 0.7455], ["La", 0.7295, 0.4247, 0.8033], ["O", 0.8709, 0.3695, 0.4237], ["Ta", 0.1711, 0.9908, 0.8961], ["O", 0.8867, 0.8668, 0.8606], ["O", 0.6702, 0.7565, 0.8858], ["O", 0.897, 0.1896, 0.733], ["O", 0.7626, 0.7939, 0.4505], ["O", 0.294, 0.8775, 0.678], ["O", 0.2201, 0.833, 0.8805], ["O", 0.5412, 0.4427, 0.5306], ["O", 0.2093, 0.7391, 0.4567], ["La", 0.4052, 0.1839, 0.7489], ["O", 0.2991, 0.2583, 0.4637], ["O", 0.7832, 0.4698, 0.8742], ["O", 0.5358, 0.2864, 0.619], ["O", 0.9943, 0.7325, 0.6656], ["O", 0.3757, 0.0986, 0.6758], ["Ta", 0.5427, 0.6853, 0.8577], ["O", 0.5631, 0.0345, 0.6295], ["Ta", 0.5816, 0.1454, 0.8327], ["Ta", 0.9136, 0.3723, 0.9075], ["O", 0.5465, 0.0173, 0.4487], ["O", 0.5314, 0.2278, 0.9572], ["O", 0.7345, 0.0007, 0.5144], ["O", 0.7847, 0.2854, 0.6323], ["O", 0.9256, 0.783, 0.5185], ["Ta", 0.1994, 0.2653, 0.8614], ["O", 0.9805, 0.3078, 0.9572], ["O", 0.1528, 0.6494, 0.8213], ["O", 0.7468, 0.0888, 0.8234], ["O", 0.7851, 0.8444, 0.7099], ["O", 0.3776, 0.8744, 0.422], ["Ta", 0.4637, 0.928, 0.6699], ["O", 0.6242, 0.2301, 0.6966], ["O", 0.4641, 0.5417, 0.6851], ["O", 0.0103, 0.5161, 0.8963], ["O", 0.5558, 0.7769, 0.6712], ["O", 0.6981, 0.536, 0.7392], ["O", 0.4778, 0.4294, 0.453], ["La", 0.7348, 0.0582, 0.7478], ["Ta", 0.8487, 0.8884, 0.4871], ["La", 0.9673, 0.2281, 0.6709], ["O", 0.2618, 0.9754, 0.9519], ["La", 0.2576, 0.7221, 0.6206], ["O", 0.5837, 0.0613, 0.884], ["Ta", 0.8644, 0.8262, 0.8073], ["La", 0.2131, 0.6133, 0.9011], ["O", 0.146, 0.0279, 0.839], ["Ta", 0.5009, 0.4409, 0.5852], ["La", 0.5913, 0.7212, 0.7456]]}, "structure_after_r2scan": {"lattice_angstrom": [[10.88, 0.0, 0.0], [0.0, 10.88, 0.0], [0.0, 0.0, 32.864]], "sites_fractional": [["Si", 0.0286, 0.0299, 0.4123], ["Si", 0.2364, 0.2312, 0.4201], ["Si", 0.9742, 0.4832, 0.4165], ["Si", 0.2671, 0.7762, 0.415], ["Si", 0.4754, 0.9743, 0.4069], ["Si", 0.7725, 0.2764, 0.409], ["Si", 0.5203, 0.5154, 0.4141], ["Si", 0.718, 0.723, 0.4096], ["Si", 0.1276, 0.3774, 0.3782], ["Si", 0.3713, 0.1304, 0.3734], ["Si", 0.1264, 0.8783, 0.3728], ["Si", 0.3708, 0.624, 0.3759], ["Si", 0.6239, 0.3784, 0.3709], ["Si", 0.8786, 0.1268, 0.3721], ["Si", 0.6222, 0.8706, 0.3691], ["Si", 0.8745, 0.6236, 0.373], ["Si", 0.0057, 0.2547, 0.332], ["Si", 0.2499, 0.0024, 0.3306], ["Si", 0.9993, 0.7515, 0.332], ["Si", 0.249, 0.4986, 0.3332], ["Si", 0.4993, 0.25, 0.3312], ["Si", 0.7518, 0.0002, 0.3311], ["Si", 0.4938, 0.7439, 0.3304], ["Si", 0.751, 0.5018, 0.33], ["Si", 0.125, 0.125, 0.2897], ["Si", 0.375, 0.375, 0.2897], ["Si", 0.125, 0.625, 0.2897], ["Si", 0.375, 0.875, 0.2897], ["Si", 0.625, 0.125, 0.2897], ["Si", 0.875, 0.375, 0.2897], ["Si", 0.625, 0.625, 0.2897], ["Si", 0.875, 0.875, 0.2897], ["Si", 0.0, 0.0, 0.2483], ["Si", 0.25, 0.25, 0.2483], ["Si", 0.0, 0.5, 0.2483], ["Si", 0.25, 0.75, 0.2483], ["Si", 0.5, 0.0, 0.2483], ["Si", 0.75, 0.25, 0.2483], ["Si", 0.5, 0.5, 0.2483], ["Si", 0.75, 0.75, 0.2483], ["Si", 0.125, 0.375, 0.2069], ["Si", 0.375, 0.125, 0.2069], ["Si", 0.125, 0.875, 0.2069], ["Si", 0.375, 0.625, 0.2069], ["Si", 0.625, 0.375, 0.2069], ["Si", 0.875, 0.125, 0.2069], ["Si", 0.625, 0.875, 0.2069], ["Si", 0.875, 0.625, 0.2069], ["Si", 0.0, 0.25, 0.1655], ["Si", 0.25, 0.0, 0.1655], ["Si", 0.0, 0.75, 0.1655], ["Si", 0.25, 0.5, 0.1655], ["Si", 0.5, 0.25, 0.1655], ["Si", 0.75, 0.0, 0.1655], ["Si", 0.5, 0.75, 0.1655], ["Si", 0.75, 0.5, 0.1655], ["Si", 0.125, 0.125, 0.1241], ["Si", 0.375, 0.375, 0.1241], ["Si", 0.125, 0.625, 0.1241], ["Si", 0.375, 0.875, 0.1241], ["Si", 0.625, 0.125, 0.1241], ["Si", 0.875, 0.375, 0.1241], ["Si", 0.625, 0.625, 0.1241], ["Si", 0.875, 0.875, 0.1241], ["Si", 0.9976, 0.0, 0.0821], ["Si", 0.2509, 0.2471, 0.0835], ["Si", 0.9997, 0.5007, 0.0822], ["Si", 0.2499, 0.7515, 0.0815], ["Si", 0.5006, 0.9977, 0.0818], ["Si", 0.7503, 0.2488, 0.0817], ["Si", 0.5018, 0.5011, 0.0838], ["Si", 0.7548, 0.7459, 0.0831], ["Si", 0.128, 0.3749, 0.0435], ["Si", 0.3714, 0.1202, 0.0398], ["Si", 0.1179, 0.8713, 0.0395], ["Si", 0.3825, 0.6285, 0.0423], ["Si", 0.6252, 0.377, 0.0415], ["Si", 0.8716, 0.1231, 0.0391], ["Si", 0.6277, 0.8679, 0.0428], ["Si", 0.8798, 0.626, 0.0386], ["Si", 0.0192, 0.2375, 0.0026], ["Si", 0.2131, 0.0213, 0.0], ["Si", 0.979, 0.7699, 0.994], ["Si", 0.2732, 0.4841, 0.0054], ["Si", 0.4744, 0.2755, 0.0026], ["Si", 0.7646, 0.972, 0.0002], ["Si", 0.5255, 0.7295, 0.9988], ["Si", 0.7321, 0.5203, 0.9998], ["O", 0.7135, 0.2234, 0.4529], ["Ta", 0.3139, 0.5671, 0.7273], ["O", 0.1221, 0.542, 0.7487], ["O", 0.006, 0.5418, 0.4593], ["O", 0.1896, 0.6038, 0.6811], ["O", 0.4188, 0.082, 0.8134], ["O", 0.5114, 0.2097, 0.5159], ["La", 0.0329, 0.1745, 0.783], ["O", 0.624, 0.619, 0.9839], ["Ta", 0.6212, 0.1238, 0.4861], ["O", 0.1651, 0.1449, 0.6376], ["O", 0.8655, 0.8681, 0.9861], ["La", 0.5857, 0.4018, 0.917], ["O", 0.0136, 0.0064, 0.6804], ["O", 0.2136, 0.5524, 0.9676], ["O", 0.6972, 0.0145, 0.9584], ["O", 0.9293, 0.9743, 0.774], ["La", 0.8733, 0.6802, 0.8955], ["O", 0.3549, 0.3393, 0.5641], ["Ta", 0.8628, 0.9016, 0.6678], ["O", 0.4022, 0.8886, 0.6136], ["O", 0.7046, 0.8566, 0.7896], ["O", 0.2125, 0.0311, 0.7514], ["La", 0.6676, 0.4748, 0.6823], ["O", 0.7819, 0.0763, 0.6661], ["Ta", 0.3874, 0.3811, 0.5016], ["O", 0.2721, 0.4951, 0.5054], ["O", 0.7802, 0.2481, 0.9024], ["O", 0.6207, 0.5466, 0.614], ["O", 0.8679, 0.6419, 0.8174], ["O", 0.559, 0.3212, 0.8529], ["La", 0.7959, 0.0336, 0.8922], ["O", 0.581, 0.2294, 0.7781], ["O", 0.963, 0.9779, 0.455], ["O", 0.2709, 0.1371, 0.9012], ["O", 0.5155, 0.9729, 0.7258], ["O", 0.5922, 0.6227, 0.8174], ["O", 0.1327, 0.7253, 0.571], ["O", 0.0183, 0.7266, 0.949], ["O", 0.1215, 0.1352, 0.9886], ["O", 0.7745, 0.8481, 0.6235], ["Ta", 0.0241, 0.6243, 0.7033], ["La", 0.4773, 0.013, 0.9426], ["O", 0.1294, 0.2174, 0.7163], ["O", 0.3898, 0.5975, 0.5979], ["O", 0.9251, 0.498, 0.6873], ["Ta", 0.1807, 0.0602, 0.6926], ["O", 0.9962, 0.0012, 0.9187], ["La", 0.3482, 0.1635, 0.6067], ["O", 0.3463, 0.4207, 0.7516], ["O", 0.4666, 0.5884, 0.8966], ["O", 0.947, 0.4071, 0.8005], ["O", 0.7812, 0.4631, 0.9563], ["O", 0.4746, 0.8059, 0.9607], ["La", 0.1098, 0.6489, 0.5082], ["Ta", 0.0166, 0.5627, 0.797], ["O", 0.265, 0.4012, 0.8857], ["O", 0.2163, 0.265, 0.8107], ["Ta", 0.6515, 0.1944, 0.6497], ["La", 0.2763, 0.909, 0.8107], ["O", 0.3511, 0.7021, 0.7598], ["La", 0.5801, 0.7613, 0.6067], ["O", 0.0245, 0.2757, 0.8778], ["O", 0.1299, 0.1273, 0.4302], ["O", 0.3774, 0.3843, 0.9888], ["O", 0.6211, 0.6215, 0.4274], ["O", 0.4375, 0.8236, 0.8458], ["O", 0.9686, 0.7068, 0.7545], ["La", 0.717, 0.448, 0.808], ["O", 0.873, 0.3735, 0.4253], ["Ta", 0.1533, 0.9904, 0.9011], ["O", 0.8997, 0.8614, 0.8493], ["O", 0.6785, 0.7766, 0.8903], ["O", 0.8741, 0.218, 0.7355], ["O", 0.7627, 0.7961, 0.4517], ["O", 0.2728, 0.9002, 0.6821], ["O", 0.2019, 0.8393, 0.8806], ["O", 0.5275, 0.4699, 0.5336], ["O", 0.2075, 0.7457, 0.4579], ["La", 0.3756, 0.2121, 0.7547], ["O", 0.2981, 0.2692, 0.4641], ["O", 0.7695, 0.4778, 0.8788], ["O", 0.5219, 0.3076, 0.6225], ["O", 0.9841, 0.7609, 0.6697], ["O", 0.3557, 0.1185, 0.6822], ["Ta", 0.5441, 0.706, 0.8645], ["O", 0.5419, 0.0579, 0.6357], ["Ta", 0.566, 0.158, 0.8342], ["Ta", 0.9006, 0.3711, 0.9129], ["O", 0.5366, 0.0275, 0.4503], ["O", 0.5257, 0.2278, 0.9588], ["O", 0.7305, 0.0106, 0.5129], ["O", 0.7735, 0.3103, 0.637], ["O", 0.9235, 0.8001, 0.5208], ["Ta", 0.1956, 0.2614, 0.8675], ["O", 0.9708, 0.304, 0.9613], ["O", 0.1272, 0.6149, 0.8339], ["O", 0.7308, 0.1054, 0.8233], ["O", 0.7745, 0.8586, 0.7118], ["O", 0.378, 0.8755, 0.4244], ["Ta", 0.4446, 0.9473, 0.6736], ["O", 0.6113, 0.2525, 0.6992], ["O", 0.4588, 0.5699, 0.6971], ["O", 0.0015, 0.5112, 0.902], ["O", 0.5383, 0.7964, 0.6726], ["O", 0.6932, 0.5564, 0.7425], ["O", 0.4772, 0.4425, 0.4549], ["La", 0.7193, 0.0739, 0.749], ["Ta", 0.8468, 0.8978, 0.4868], ["La", 0.9555, 0.2488, 0.6745], ["O", 0.2502, 0.9663, 0.955], ["La", 0.2346, 0.7432, 0.6228], ["O", 0.5718, 0.0641, 0.8835], ["Ta", 0.8692, 0.8271, 0.7953], ["La", 0.2137, 0.6099, 0.9041], ["O", 0.1344, 0.0513, 0.8451], ["Ta", 0.4845, 0.4596, 0.5875], ["La", 0.5731, 0.7355, 0.7472]]}, "definitions": "The barrier for holes is the channel's valence edge less the insulator's, and that for electrons is the insulator's conduction edge less the channel's. By our own rule, the glass's valence edge passes over one filled level for every 20 anions, which in oxides usually puts it 0.2 to 0.7 eV under the highest, and with nitrogen can put it further. Its conduction edge passes over up to as many empty levels that are spread over fewer than ten atoms.", "run_times": ["r²SCAN and HSE06 on the channel's crystal in our DFT code (8 atoms): 26 s on 16 vCPUs (Intel Xeon).", "melt, quench and vibrations of the glass with PET-MAD, 6 runs (96 atoms): 707 to 2,110 s each on 4 vCPUs (AMD EPYC, Intel Xeon).", "r²SCAN relaxation of the glass in our DFT code, 6 runs (96 atoms): 249 to 568 s each on 16 vCPUs (AMD EPYC).", "levels of the glass in our DFT code, once with HSE06 and twice with dielectric-dependent PBE0, 6 runs (96 atoms): 239 to 573 s each on 16 vCPUs (AMD EPYC, Intel Xeon).", "melt and quench of the insulator on the channel with PET-MAD, 10 runs (206 atoms): 487 to 2,419 s each on 16 vCPUs (AMD EPYC, Intel Xeon).", "r²SCAN relaxation of the stack in our DFT code, 10 runs (206 atoms): 146 to 783 s each on 16 vCPUs (AMD EPYC, Intel Xeon)."]}